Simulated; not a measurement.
{"material": "amorphous Fe₇₉P₁₆Si₅", "nominal_atomic_percent": {"Fe": 79.0, "P": 16.0, "Si": 5.0}, "how_its_cells_were_made": "The learned potential PET-OMat-S 1.0 cooled 4 melts of about 100 atoms (starting temperature 1400 to 1700 K) at 15 to 19 K/ps, with its pressure corrected to DFT's, to 45% of their starting temperature, and then to 300 K in a few ps. VASP, in r²SCAN at one k-point, with collinear spin from a ferromagnetic start, then relaxed each glass's atoms and volume at 0 K. So fast a quench leaves more disorder than a real glass has, and the composition may really crystallise or unmix.", "cell": "Number 3 of 4. One cell's values scatter about the glass's.", "atoms_in_the_cell": {"Fe": 79, "P": 16, "Si": 5}, "structure": {"method": "A learned potential's quench, relaxed in r²SCAN by VASP.", "cubic_cell_side_angstrom": 10.574, "positions_angstrom": {"Fe": [[1.67, 7.96, 0.09], [8.27, 3.23, 6.24], [1.23, 5.0, 8.16], [8.38, 8.57, 3.23], [6.81, 9.06, 0.95], [9.66, 8.71, 9.61], [5.16, 6.45, 6.69], [2.4, 9.38, 6.19], [5.14, 4.47, 10.18], [8.3, 0.2, 10.2], [6.29, 5.01, 2.87], [6.87, 6.88, 4.62], [0.59, 3.74, 0.03], [2.75, 9.71, 3.74], [4.24, 8.57, 10.37], [0.97, 6.88, 6.31], [9.75, 4.52, 2.0], [2.17, 1.21, 5.27], [2.01, 7.26, 4.08], [8.87, 4.49, 8.75], [1.15, 3.13, 2.86], [0.35, 9.39, 4.68], [9.66, 1.96, 1.42], [6.96, 7.96, 6.69], [4.8, 9.71, 2.39], [8.55, 9.35, 5.55], [4.75, 8.54, 4.8], [3.11, 1.35, 2.61], [6.71, 8.43, 9.07], [3.74, 0.7, 7.31], [7.93, 1.69, 8.04], [10.24, 5.97, 10.36], [5.87, 2.05, 6.76], [10.23, 0.53, 8.72], [7.17, 0.8, 1.85], [8.31, 9.84, 7.88], [4.7, 2.29, 9.21], [2.85, 6.95, 8.06], [9.96, 7.99, 1.36], [8.29, 4.95, 4.29], [2.76, 5.84, 10.3], [5.84, 6.69, 0.49], [7.89, 6.54, 1.94], [0.35, 10.31, 0.24], [4.2, 5.41, 1.81], [6.02, 0.15, 9.06], [2.05, 1.52, 9.48], [1.27, 6.05, 1.82], [1.85, 9.51, 8.78], [0.73, 0.17, 2.6], [3.02, 3.36, 1.06], [2.77, 4.95, 5.81], [4.45, 6.11, 4.21], [6.57, 9.93, 4.11], [6.76, 2.48, 4.19], [7.56, 5.53, 6.6], [9.89, 0.98, 6.24], [7.67, 4.68, 0.37], [4.2, 3.38, 3.69], [4.43, 8.88, 7.69], [10.57, 2.88, 8.0], [7.03, 2.38, 10.33], [0.65, 3.21, 5.69], [2.72, 10.11, 1.0], [4.95, 0.81, 0.64], [6.15, 10.23, 6.67], [4.49, 0.59, 4.92], [0.46, 5.16, 4.33], [4.25, 4.54, 7.8], [9.36, 2.97, 4.02], [5.79, 4.35, 5.47], [2.4, 2.85, 7.37], [6.75, 5.92, 8.76], [5.46, 3.05, 1.58], [9.36, 7.12, 5.33], [8.84, 0.53, 3.69], [10.57, 9.07, 7.1], [8.98, 7.08, 7.88], [3.45, 7.66, 2.03]], "P": [[1.37, 1.67, 1.06], [2.55, 4.94, 3.37], [0.26, 1.41, 4.24], [5.31, 1.28, 2.97], [2.77, 3.71, 9.41], [3.25, 7.31, 5.93], [8.14, 7.0, 10.27], [1.36, 8.6, 2.28], [4.79, 6.79, 9.04], [9.11, 10.12, 1.67], [9.78, 6.61, 3.15], [3.97, 2.8, 5.87], [1.36, 0.74, 7.32], [7.68, 0.97, 5.68], [3.77, 0.01, 9.46], [9.31, 2.41, 9.84]], "Si": [[5.81, 7.57, 2.71], [6.59, 3.71, 8.24], [9.9, 5.02, 6.55], [0.69, 7.3, 8.65], [7.78, 3.15, 2.22]]}}, "density": {"method": "The volume that VASP's r²SCAN gave after the learned potential's quench.", "known_error": "Against 31 measured amorphous metals it was 3% high on average, and its root-mean-square error in a change was 9%.", "g_per_cm3": 7.09}}